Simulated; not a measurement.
{"formula": "Au2InSbSe4", "space_group": "P1", "property": "Bader charges", "method": {"name": "r²SCAN+rVV10, with Bader's analysis of the density", "program": "our DFT code", "known_error": "In our tests on over 100 crystals, our DFT code's and VASP's mean charges of an element differed by 0.01 e in the median, and by about 0.3 e at most, in perchlorates, where our DFT code's match a calculation with all the electrons."}, "notes": ["Sites are numbered by element in the order of the structure's list, and are given only where an element's atoms differ by 0.05 e or more.", "A Bader charge is not an oxidation state: in a salt it's usually smaller, and in an alloy it also counts how the atoms share the space.", "Our own script averages the atoms' charges, and gives any maximum of the density on a bond between two like atoms of a non-metal or metalloid to those atoms.", "The values leave out spin–orbit coupling.", "The remaining notes are on the crystal's structure and ground state.", "Without spin–orbit coupling, a narrow gap in r²SCAN+rVV10 of a compound of Sb, Te, Hg or Tl can be too wide as well as too narrow."], "structure": {"cell": {"a": 5.567, "b": 6.774, "c": 6.872, "alpha": 109.42, "beta": 88.88, "gamma": 111.81}, "sites": [["Au", "1a", 0, 0, 0], ["Au", "1a", 0.0293, 0.4989, 0.5453], ["In", "1a", 0.7557, 0.4682, 0.0128], ["Sb", "1a", 0.5491, 0.9504, 0.2831], ["Se", "1a", 0.0586, 0.7584, 0.3662], ["Se", "1a", 0.4037, 0.2603, 0.2258], ["Se", "1a", 0.5537, 0.7077, 0.8815], ["Se", "1a", 0.9128, 0.2233, 0.7209]], "relaxed_in": "r²SCAN+rVV10", "starting_structure": "a calculated one from the Alexandria database"}, "values": {"mean_charges_e": {"Au": -0.04, "In": 1.11, "Sb": 0.99, "Se": -0.51}, "charges_of_unlike_sites_e": {"Se1": -0.53, "Se2": -0.5, "Se3": -0.47, "Se4": -0.52}, "mean_basin_volumes_Å3": {"Au": 27.8, "In": 20.4, "Sb": 25.8, "Se": 30.9}}, "ground_state": {"method": "r²SCAN+rVV10", "program": "our DFT code", "energy_above_hull_meV_per_atom": 125, "magnetic_order": "none"}, "run_times": {"this_property": ["Our DFT code, r²SCAN+rVV10 single point with Bader charges (8 atoms, 180 k-points): 24 s on 16 vCPUs (AMD EPYC)."]}}